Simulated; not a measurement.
{"formula": "Ba3CeRe2N8", "space_group": "P-3m1", "property": "elastic stiffness", "method": {"name": "r²SCAN, from the stresses under strains of about 1% with the atoms relaxed, at 0 K", "program": "dft", "known_error": "In our tests of r²SCAN on semiconductors and insulators without moments, the bulk modulus was typically 6% from the measured one (167 crystals), and the shear modulus 4%, mostly too high (57)."}, "notes": ["The constants are the independent ones, in Voigt's notation, with x along a and y in the plane of a and b.", "The first three moduli are a polycrystal's, as Hill's means of Reuss's and Voigt's bounds, and they give the sound speeds and the Debye temperature. The hydrostatic bulk modulus is a single crystal's, in the limit of zero pressure. The minimum conductivity is Cahill's estimate of what vibrations alone would carry in the same solid fully disordered, at high temperature, and isn't the crystal's.", "An elastically stable crystal can still have unstable vibrations.", "The values leave out spin–orbit coupling.", "The remaining notes are on the crystal's structure and ground state.", "The gap in r²SCAN is typically 20 to 30% too narrow, by our tests.", "With spin–orbit coupling a gap in r²SCAN is usually too narrow, so it needn't be nearer the real one than the gap without."], "values": {"bulk_modulus_GPa": 85.7, "shear_modulus_GPa": 43.9, "young_modulus_GPa": 113, "poisson_ratio": 0.28, "elastically_stable": true, "elastic_constants_GPa": {"C11": 152, "C12": 51.8, "C13": 44.1, "C33": 189, "C44": 33.0, "C14": -10.0}, "density_g_per_cm3": 6.82, "hydrostatic_bulk_modulus_GPa": 85.4, "bulk_modulus_bounds_GPa": [85.4, 85.9], "shear_modulus_bounds_GPa": [41.1, 46.8], "universal_anisotropy_index": 0.7, "bulk_over_shear_modulus": 1.95, "young_moduli_along_x_y_z_GPa": [125, 125, 170], "linear_compressibilities_along_x_y_z_per_TPa": [4.18, 4.18, 3.34], "longitudinal_sound_speed_km_per_s": 4.6, "transverse_sound_speed_km_per_s": 2.54, "mean_sound_speed_km_per_s": 2.83, "debye_temperature_K": 321, "minimum_lattice_thermal_conductivity_W_per_m_K": 0.78}, "structure": {"cell": {"a": 6.118, "c": 7.782}, "sites": [["Ba", "1a", 0, 0, 0], ["Ba", "2d", "1/3", "2/3", 0.3297], ["Ce", "1b", 0, 0, 0.5], ["Re", "2d", "1/3", "2/3", 0.7736], ["N", "2d", "1/3", "2/3", 0.9986], ["N", "6i", 0.172, 0.828, 0.6889]], "relaxed_in": "r²SCAN", "starting_structure": "a calculated one from the Alexandria database"}, "ground_state": {"method": "r²SCAN", "program": "dft", "energy_above_hull_meV_per_atom": 0, "magnetic_order": "none"}, "run_times": {"this_property": ["r²SCAN relaxation in a fixed cell for the elastic constants, 5 runs (14 atoms, 100 k-points): from 9 s (3 steps) to 64 s (7 steps) on 16 vCPUs (Intel Xeon), summing to 2.1 min."]}}